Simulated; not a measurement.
{"formula": "C", "crystal": "diamond", "space_group": "Fd-3m", "property": "how much a point defect lowers the lattice thermal conductivity", "of": {"defect": "Cu between the atoms", "charge": -2, "unpaired_electrons": 1, "masses_amu": {"Cu": 63.5}, "1e20_per_cm3_as_percent_of_the_atoms": 0.056}, "series": ["Defects between the atoms in diamond, at a charge of −2, as scatterers of heat", "Cu between the atoms in diamond, at each charge, as a scatterer of heat", "Cu between the atoms in different crystals, at a charge of −2, as a scatterer of heat"], "method": {"programs": "VASP 6.6.1 for the forces, phono3py 4.13 for three-phonon scattering and the Boltzmann equation, FourPhonon 1.3 for four-phonon scattering, and our own scripts for the sum over the three lowest branches, isotope scattering (by Tamura's formula), relaxations, force constants and T-matrix", "steps": ["The defect's spin and starting structure were taken from a separate search of ours in VASP, among several structures. ", "It was relaxed in r²SCAN in supercells of 64 and 216 sites, and from r²SCAN's structure in HSE06 and in PBEsol in 64, each at that method's own lattice constants, in a uniform background charge, with its spin held. Since one k-point can distort a defect in the small supercell, r²SCAN relaxed it there with 4 symmetric ones, and the force that one alone then leaves was taken out of the other two methods' relaxations. Its distances and stretching constants are given for the large supercell in r²SCAN, and for the small one in the other two. ", "In each of those, force constants were calculated for the guest and its first neighbours, and for any far-moved or spin-bearing atoms and their neighbours, by moves of ±0.02 Å, with symmetry used for equivalent atoms. In r²SCAN's small supercell that was done for the nearest 21 atoms, out to about the second neighbours, and every method takes the outer ones' part from there. HSE06 and PBEsol take the change from the small supercell to the large one from r²SCAN. Further out, to about 7 Å, the change in the force constants comes from the defect's strain and the pure crystal's third-order constants.", "Each phonon's rate of scattering is the T-matrix's, which holds to all orders for one defect in an endless crystal (after Mingo and others, 2010). It's averaged over the defect's orientations, multiplied by the concentration, and added to the phonon's other rates. A rate that is given for a frequency is a weighted mean over the phonons within about 12% of it, each scaled to it as the fourth power (or within about 20% and as the square, for the pure crystal's). So near a sharp resonance it can be far from the rate at that very frequency. Mass and bonds interfere, so their separate parts don't add up to the whole. A resonance here is a frequency at which one scattering channel's phase shift rises through an odd multiple of π/2, where that channel scatters as strongly as it can. It may be sharp or very broad, and is counted only if the shift goes on by at least 0.1π before it falls back. The shifts are found with the crystal's spectrum smoothed over about 0.2% of its highest frequency, so a resonance that needs a sharper feature of that spectrum, such as a flat band's edge, isn't counted. In 200 tests on coarser grids of frequencies and wavevectors, 96% gave the same result within 3%. In the others the lowest resonance moved by up to 60%, or was found on only one grid.", "The pure crystal was relaxed in each method, at 0 K and with no thermal expansion. HSE06's was relaxed in r²SCAN with the hybrid's change in the forces and stress added, as found in a supercell of 64 atoms.", "Its harmonic force constants come from moving each atom by ±0.02 Å, in r²SCAN in a supercell of 216 atoms. HSE06's and PBEsol's are those, plus the method's own difference from r²SCAN in 64 atoms. Each supercell has one k-point, away from Γ, and a cutoff of 420 eV.", "Its third- and fourth-order constants were fitted to the forces in small, randomly shaken supercells, in r²SCAN and in PBEsol. HSE06 has no fit of its own. It takes r²SCAN's, with the third order multiplied by 1.06, the ratio of the two methods' cubic forces in one shaken supercell.", "The conductivity is the lattice's alone, with three-phonon, four-phonon and natural isotope scattering, and is a mean over directions unless one is named. Relaxation times were summed over a mesh of 29,791 wavevectors, except in the three lowest branches, which our own script summed over 6,000 distinct ones that crowd towards Γ. There the three- and four-phonon rates are interpolated, with the three-phonon ones near Γ calculated on meshes two and four times as fine. For longer waves than were calculated, both are taken to fall as the square of the frequency. What the full solution of the Boltzmann equation adds to the relaxation times' result was taken from a mesh of 9,261 wavevectors, and the tunnelling between branches was added."], "known_error": "This method missed our pass mark against measurements at 300 K. For 11 impurities that give few free carriers, r²SCAN's added thermal resistivity is typically off by a factor of 1.6, either way, where the mark was 1.5. The worst three are off by 2.5 to 3, and the conductivity itself typically by 22%. Of 21 pairs of their samples that differ clearly, 15 are in the right order. A twelfth impurity gave no result. No interstitial is in that check. It's much worse for dopants that give free carriers. For five in Si, 3C-SiC and GaN, the measured added resistivity is typically four times r²SCAN's, and can be far more, probably because the carriers' own scattering is left out. So these values aren't those of a crystal with that many free carriers. The change in the force constants is cut off beyond the nearest atoms, in every method alike. Against r²SCAN's own forces for a frozen sound wave, on ten dopants, that put the bonds' part of the scattering off by about 10% in the middle of the acoustic band, and by a typical factor of 1.5 (2.7 at worst) at the lowest frequencies tested, either way. Against published calculations of 12 defects, r²SCAN's added resistivity is within 40% for nine. For three shallow dopants it's about two to four times smaller than theirs, which we haven't explained."}, "structure": {"host": {"sites_in_r²SCAN": [["C", "8a", 0.125, 0.125, 0.125]], "origin_choice": 2, "starting_structure": "a measured one from the Crystallography Open Database"}, "the_guest's_place_in_r²SCAN_as_fractions_of_the_cell": [0.521, 0.739, 0.062], "nearby_atoms_in_r²SCAN_in_Å_from_the_guest_with_x_along_a_and_y_in_the_plane_of_a_and_b": [["Cu", 0.0, 0.0, 0.0], ["C", -0.17, 0.24, 1.69], ["C", 1.43, 0.66, -0.82], ["C", 1.03, -0.46, 1.4], ["C", -0.67, -1.46, -0.8], ["C", -1.43, 1.4, 0.09], ["C", 0.42, 1.43, -1.63], ["C", -1.46, -0.46, -1.62], ["C", 1.07, -1.73, 1.03], ["C", -0.52, 2.29, -0.72], ["C", -2.32, 0.48, -0.72], ["C", -1.37, -0.48, 2.12], ["C", -0.52, 0.48, -2.47], ["C", 2.21, 1.44, 0.19], ["C", 0.44, 1.45, 2.19], ["C", -1.45, -2.25, 0.2], ["C", 2.17, -0.37, -1.58], ["C", 0.34, -2.23, -1.59]]}, "notes": {"on all the methods": ["These values are for this defect alone, spread at random, with no clusters or precipitates. The higher concentrations may be far more than the crystal can dissolve.", "A charged defect comes with free carriers or with other defects that balance its charge, and their own scattering is left out, as is any heat that carriers conduct. For a shallow dopant, the free carriers can scatter more than the dopant does.", "Scattering by the defect's spin, or by its hopping between equivalent distortions, is left out.", "Spin–orbit coupling is left out.", "In r²SCAN, the added resistivity at 1e20 per cm³ changes by 1.4% without the finest mesh of wavevectors, by relaxation times, and by 0.5% if the second neighbours' own force constants come from the strain alone.", "In the small supercell, one k-point leaves a force of up to 0.24 eV/Å in r²SCAN on the structure that was relaxed with several. So the defect feels its periodic images strongly there, and the other methods' differences from r²SCAN are less sure.", "The pure crystal's own force constants and scattering rates were calculated once beforehand, in 65 core-hours, which the runs below leave out.", "VASP prints its BRMIX warning once in a charged cell's first, rough run, since that starts from neutral atoms' density. That one is harmless."]}, "run_times": ["r²SCAN relaxation in VASP, 3 runs (65 to 217 atoms): 432 to 1,700 s each on 32 vCPUs (AMD EPYC, Intel Xeon).", "r²SCAN relaxation in VASP (65 atoms): 202 s on 16 vCPUs (AMD EPYC).", "r²SCAN force constants in VASP, 2 runs (65 atoms): 1,334 to 2,018 s each on 16 vCPUs (AMD EPYC, Intel Xeon).", "the change in the force constants, and the supercell's stability, 4 runs: 2 s each on 4 vCPUs (Intel Xeon).", "r²SCAN force constants in VASP, 12 runs (217 atoms): 731 to 2,327 s each on 32 vCPUs (AMD EPYC, Intel Xeon).", "the T-matrix, and the Boltzmann equation in phono3py, 3 runs: 323 to 713 s each on 16 vCPUs (AMD EPYC, Intel Xeon).", "the scattering's phase shifts, for any resonances, 3 runs: 69 to 92 s each on 16 vCPUs (Intel Xeon).", "HSE06 relaxation in VASP (65 atoms): 372 s on 16 vCPUs (Intel Xeon).", "HSE06 single point, with the orbitals' phases, in VASP (65 atoms): 170 s on 16 vCPUs (AMD EPYC).", "HSE06 force constants in VASP, 2 runs (65 atoms): 4,286 to 5,782 s each on 16 vCPUs (AMD EPYC).", "PBEsol relaxation in VASP (65 atoms): 136 s on 16 vCPUs (AMD EPYC).", "PBEsol force constants in VASP (65 atoms): 1,035 s on 16 vCPUs (AMD EPYC)."]}